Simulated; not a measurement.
{"formula": "LiAu2", "space_group": "Cmcm", "property": "plasma frequency and Fermi velocity", "method": {"name": "r²SCAN", "program": "The DFT code and BoltzTraP2 26.3.1", "known_error": "In our tests on 28 metals, its plasma frequencies missed the measured ones by 13% in the median and were mostly too high, most of all in the magnets Fe and FeSn, at 1.7 and 2.6 times the measured."}, "notes": ["BoltzTraP2 interpolated the bands from 342 irreducible k-points. The sums over the Fermi surface are at 300 K, without spin–orbit coupling. The plasma frequency is Drude's, unscreened. All electrons are taken to have one mean free path λ, which isn't calculated. Correlations that make electrons heavier are left out."], "values": {"plasma_frequency_eV": 6.22, "rms_fermi_velocity_1e5_m_per_s": 10.5, "resistivity_times_mean_free_path_1e-16_ohm_m2": 14.4, "lowest_plasma_frequency_eV": 5.04, "highest_plasma_frequency_eV": 7.13, "resistivity_times_mean_free_path_along_best_axis_1e-16_ohm_m2": 11.8, "resistivity_times_mean_free_path_along_worst_axis_1e-16_ohm_m2": 19.9}, "structure": {"cell": {"a": 3.881, "b": 12.376, "c": 4.025}, "sites": [["Li", "4c", 0, 0.0901, 0.25], ["Au", "4c", 0, 0.4228, 0.25], ["Au", "4c", 0, 0.746, 0.25]], "relaxed_in": "r²SCAN", "starting_structure": "a calculated one from the Open Quantum Materials Database"}, "ground_state": {"method": "r²SCAN", "program": "dft", "energy_above_hull_meV_per_atom": 1, "magnetic_order": "none"}, "notes_on_the_results": {"notes": ["The plasma frequency is 7.13 eV along c, 6.31 along b and 5.04 along a, with a root mean square of 6.22. On their own k-mesh, these sums have 0.22 states per eV and atom at the Fermi level.", "The resistivity times λ is 11.8 × 10⁻¹⁶ Ω m² along c, 13.5 along b and 19.9 along a, with a harmonic mean of 14.4."]}, "run_times": {"this_property": ["r²SCAN single point with band energies, 2 runs (6 atoms, 480 k-points): 17 s (bands at 149 k-points) and 23 s (bands at 320 k-points) on 4 vCPUs (Intel Xeon).", "r²SCAN single point with band energies (6 atoms, 480 k-points, bands at 342 k-points): 8 s on 16 vCPUs (Intel Xeon).", "BoltzTraP2, band interpolation and Boltzmann transport, 2 runs (6 atoms, 4 bands): 9 s (149 irreducible k-points) and 9 s (342 irreducible k-points) on 4 vCPUs (Intel Xeon).", "Together these used 6.0 vCPU-minutes."]}}